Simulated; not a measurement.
{"material": "amorphous SiO₂/largely crystalline HfO₂ with an oxide layer of 50% Ca and 50% U", "family": "dipole layers between amorphous silica and largely crystalline hafnia", "design": {"dopant": "U", "codopant": "Ca", "share": 50}, "added_cations_1e14_per_cm2": {"Ca": 3.63, "U": 3.63}, "method": "Learned potentials made this structure. NEP89 quenched the two films, and PET-MAD relaxed them, and then, with every mass set to 25 u, melted the middle of the stack at 5000 K, held it at 3200 K for 4.5 ps, cooled it to 1400 K in 9 ps and then to 100 K, and relaxed it. r²SCAN at 500 eV (PAW, Γ point, dipole correction) then relaxed it for up to 12 steps, towards 0.12 eV/Å. Atoms tagged 0 stayed where the potentials put them, and those tagged 2 moved as one body. The undoped stacks' and crystalline oxides' values were calculated beforehand in the DFT code, with the same PAW files. A threshold shift is the vacuum step of a blank, which is the same stack with a layer of HfO₂, less this stack's.", "check_against_measurements": "This method missed its check: for six elements, differences between mean shifts were 0.32 V off, where 0.25 was allowed and predicting no change gives 0.44. That supports a large change's direction, and not its size. The other quantities are unchecked. No measured shift was compared for Ca. No measured shift was compared for U.", "limits": "There is no silicon channel, gate metal or fixed charge, and the layer was put at the interface by hand. The potentials have no explicit long-range electrostatics. PET-MAD's energies favour large dipoles more than r²SCAN's do, so it probably exaggerates differences between layers. The slab's free faces can set its gap. The melt's height is fixed by an assumed volume for each oxide, which the added thickness mostly repeats.", "note": "This is one small glass. Its step scatters from glass to glass by 0.6 to 1.2 V, depending on the layer, so only the mean of many is a prediction. A state's shares are as the DFT code divides it among the atoms, and another division would give other shares.", "zero_of_the_shifts": "The blank only adds HfO₂ to HfO₂, which should shift nothing, yet its vacuum step lies 0.26 ± 0.05 V from that of the stack with no layer, for an unknown cause. So the zero of these shifts is unsure by about that much, and those from the blank were mostly more negative than the measured ones.", "threshold_shift_of_all_cells_V": {"mean": -0.321, "standard_error": 0.074, "cells": 124, "mean_from_the_stack_with_no_layer": -0.041}, "r2SCAN": {"vacuum_step_hafnia_less_silica_eV": -1.167, "slab_gap_eV": 1.353, "highest_filled_state_shares": {"O": 0.94, "Si": 0.05, "Hf": 0.0, "U": 0.0, "Ca": 0.01}, "lowest_empty_state_shares": {"O": 0.11, "Si": 0.0, "Hf": 0.0, "U": 0.88, "Ca": 0.0}, "threshold_shift_V": 0.199, "largest_force_left_eV_per_angstrom": 0.65, "dopants": {"Ca": {"effective_coordination_number": 5.78, "oxygen_bond_angstrom": 2.396, "share_of_its_oxygens_on_Si": 0.38, "share_of_its_oxygens_on_Hf": 0.62}, "U": {"effective_coordination_number": 4.76, "oxygen_bond_angstrom": 2.033, "share_of_its_oxygens_on_Si": 0.36, "share_of_its_oxygens_on_Hf": 0.59}}, "Si_O_Si_bridges": 40, "oxygens_on_one_Si": 16, "O_O_bonds": 0}, "structure_from_the_learned_potentials": {"cell_angstrom": [10.5, 10.5, 30.0], "elements": "O O O Si O O Si O O Si Si Si O O Si Si O Si O Si O Si Si Si O O Si O Si O O O Si Si O O Si O O Si O O Si O O O O O O O O O O Si O Si Si O O Si O O O O O O O O Si O O O O Hf Hf O O O O O O O O Hf Hf O O Hf O O O Hf O O O O Hf Hf O O O O Hf O Hf O O O Hf O Hf Hf O O O O O Hf Hf Hf O O O Hf Hf O O Hf O Hf O O O Hf O Hf O O O O Hf O Hf O O O O O O U Ca O O U O Ca O O Ca O U O O O O U O Ca", "tags": "011011110011110001000010000011011101011110111101000011001110011110001010212112212221211212111111112222111222212212111221122122111222221121122211111111111111111111111111", "positions_angstrom": [[9.99, 1.163, 5.559], [7.044, 1.209, 11.156], [9.758, 7.718, 16.571], [6.334, 0.602, 7.349], [10.372, 8.411, 9.501], [9.067, 4.871, 11.906], [6.444, 2.681, 10.911], [2.539, 0.371, 14.383], [8.33, 4.993, 8.052], [7.31, 4.896, 9.316], [0.651, 1.958, 9.431], [4.588, 8.972, 10.022], [8.559, 9.664, 10.791], [0.151, 2.997, 10.652], [10.016, 8.405, 7.94], [2.273, 7.023, 7.169], [2.165, 5.665, 6.271], [7.468, 5.227, 11.93], [5.89, 4.426, 8.636], [10.462, 2.546, 6.348], [2.137, 4.033, 8.341], [7.879, 7.685, 6.126], [2.733, 4.482, 12.345], [8.198, 4.75, 6.435], [9.816, 9.944, 7.439], [5.176, 10.099, 6.797], [4.969, 8.501, 7.019], [7.59, 0.715, 6.331], [10.142, 0.305, 15.275], [7.252, 5.977, 10.475], [8.616, 7.689, 7.564], [4.461, 7.407, 15.054], [0.008, 4.51, 11.277], [10.164, 9.596, 10.592], [2.608, 6.528, 8.694], [7.592, 3.397, 9.966], [9.007, 10.452, 6.114], [10.041, 6.569, 20.086], [2.982, 4.728, 10.746], [7.151, 10.296, 10.345], [4.881, 2.414, 10.455], [3.49, 7.952, 6.575], [0.502, 8.095, 15.609], [3.392, 0.744, 11.885], [0.061, 0.574, 9.993], [6.496, 3.885, 12.081], [8.546, 9.016, 5.362], [5.819, 1.946, 13.629], [6.987, 0.029, 8.714], [0.841, 7.789, 7.219], [8.214, 6.169, 5.592], [1.482, 3.083, 5.988], [3.573, 8.221, 10.962], [5.278, 8.797, 15.46], [6.249, 7.796, 6.281], [5.566, 3.624, 7.237], [2.104, 5.216, 9.474], [6.857, 6.192, 13.049], [2.271, 1.837, 9.706], [2.477, 4.132, 6.756], [10.492, 2.224, 7.931], [10.098, 1.358, 14.112], [6.0, 9.275, 10.805], [4.099, 10.481, 9.504], [3.518, 5.652, 13.143], [5.664, 2.043, 7.549], [4.088, 3.887, 6.608], [4.992, 8.235, 8.608], [3.675, 1.268, 10.377], [6.736, 4.058, 6.188], [0.583, 5.456, 10.074], [9.41, 3.754, 6.005], [3.488, 0.447, 22.624], [8.678, 0.377, 20.369], [2.075, 5.703, 23.109], [4.593, 3.936, 14.964], [2.542, 0.636, 18.491], [8.696, 2.205, 24.588], [8.698, 9.201, 24.59], [2.305, 3.976, 18.837], [0.96, 0.454, 22.823], [6.211, 3.955, 22.824], [0.638, 9.204, 24.635], [8.417, 4.493, 16.692], [9.992, 0.453, 24.216], [8.988, 2.63, 16.483], [10.338, 5.004, 17.364], [2.076, 9.203, 23.109], [5.045, 3.77, 19.233], [8.697, 5.705, 24.591], [2.502, 2.257, 21.016], [8.407, 3.923, 20.427], [7.662, 2.16, 21.0], [0.102, 9.344, 14.668], [6.532, 3.101, 16.752], [0.6, 9.389, 11.857], [5.87, 5.722, 19.055], [0.806, 5.392, 19.148], [8.74, 7.448, 22.631], [3.446, 9.201, 24.582], [8.74, 0.449, 22.632], [0.638, 2.204, 24.636], [3.533, 7.244, 17.231], [7.428, 5.723, 20.919], [3.272, 7.298, 20.445], [6.212, 0.456, 22.823], [3.487, 3.951, 22.626], [0.959, 3.953, 22.821], [4.74, 7.453, 24.21], [10.229, 3.752, 19.838], [7.328, 9.204, 23.116], [2.074, 2.204, 23.108], [9.015, 9.194, 19.095], [5.886, 2.204, 24.637], [0.701, 0.598, 16.502], [7.368, 7.21, 18.605], [8.531, 1.519, 18.712], [4.739, 0.452, 24.209], [9.992, 3.953, 24.215], [2.031, 0.46, 20.354], [1.894, 8.506, 16.399], [0.961, 7.453, 22.822], [6.213, 7.455, 22.825], [3.502, 3.993, 20.458], [4.74, 3.953, 24.21], [5.886, 5.703, 24.638], [7.543, 9.283, 21.067], [8.141, 8.643, 17.312], [4.604, 7.615, 18.991], [7.326, 2.205, 23.115], [3.445, 2.202, 24.579], [3.447, 5.705, 24.58], [0.64, 5.702, 24.635], [9.992, 7.453, 24.215], [2.117, 5.612, 20.948], [8.408, 7.559, 20.345], [3.489, 7.449, 22.624], [4.083, 1.419, 16.144], [0.13, 0.713, 20.166], [8.737, 3.952, 22.632], [7.327, 5.704, 23.117], [5.886, 9.206, 24.637], [2.667, 0.051, 16.593], [2.34, 9.08, 20.945], [4.292, 9.178, 16.745], [2.553, 5.627, 16.247], [6.736, 8.333, 15.907], [5.185, 9.909, 14.333], [2.894, 3.025, 12.977], [0.981, 4.849, 15.34], [1.056, 1.094, 12.523], [1.07, 4.721, 12.528], [6.726, 10.286, 17.768], [7.352, 1.407, 16.976], [1.589, 3.186, 16.055], [3.91, 3.552, 17.156], [2.156, 6.946, 18.717], [9.634, 4.672, 14.888], [2.242, 7.99, 12.592], [0.875, 6.884, 14.582], [4.174, 1.308, 13.927], [7.694, 4.552, 18.609], [4.635, 5.77, 20.688], [7.053, 5.425, 15.549], [4.924, 5.732, 17.268], [5.398, 5.536, 14.457], [8.743, 10.419, 16.13], [0.256, 2.238, 18.066]]}, "structure_after_r2SCAN": {"cell_angstrom": [10.5, 10.5, 30.0], "elements": "O O O Si O O Si O O Si Si Si O O Si Si O Si O Si O Si Si Si O O Si O Si O O O Si Si O O Si O O Si O O Si O O O O O O O O O O Si O Si Si O O Si O O O O O O O O Si O O O O Hf Hf O O O O O O O O Hf Hf O O Hf O O O Hf O O O O Hf Hf O O O O Hf O Hf O O O Hf O Hf Hf O O O O O Hf Hf Hf O O O Hf Hf O O Hf O Hf O O O Hf O Hf O O O O Hf O Hf O O O O O O U Ca O O U O Ca O O Ca O U O O O O U O Ca", "tags": "011011110011110001000010000011011101011110111101000011001110011110001010212112212221211212111111112222111222212212111221122122111222221121122211111111111111111111111111", "positions_angstrom": [[9.99, 1.163, 5.559], [7.001, 1.177, 11.155], [9.222, 8.007, 16.375], [6.334, 0.602, 7.349], [10.366, 8.403, 9.5], [8.992, 4.854, 11.893], [6.463, 2.653, 10.822], [2.308, 0.604, 14.277], [8.33, 4.993, 8.052], [7.31, 4.896, 9.316], [0.633, 1.96, 9.426], [4.588, 8.965, 10.023], [8.559, 9.656, 10.796], [0.133, 2.995, 10.656], [10.016, 8.405, 7.94], [2.273, 7.023, 7.169], [2.165, 5.665, 6.271], [7.356, 5.153, 11.976], [5.89, 4.426, 8.636], [10.462, 2.546, 6.348], [2.137, 4.033, 8.341], [7.879, 7.685, 6.126], [2.669, 4.684, 12.35], [8.198, 4.75, 6.435], [9.816, 9.944, 7.439], [5.176, 10.099, 6.797], [4.969, 8.501, 7.019], [7.59, 0.715, 6.331], [9.658, 0.532, 14.963], [7.181, 5.926, 10.514], [8.616, 7.689, 7.564], [3.78, 7.895, 14.73], [-0.069, 4.517, 11.251], [10.162, 9.589, 10.586], [2.608, 6.528, 8.694], [7.619, 3.363, 9.897], [9.007, 10.452, 6.114], [9.4, 6.67, 19.97], [2.939, 4.793, 10.752], [7.148, 10.271, 10.337], [4.899, 2.43, 10.339], [3.49, 7.952, 6.575], [-0.032, 8.35, 15.408], [3.463, 0.919, 11.921], [0.035, 0.579, 9.988], [6.481, 3.755, 12.044], [8.546, 9.016, 5.362], [5.854, 2.096, 14.321], [6.987, 0.029, 8.714], [0.841, 7.789, 7.219], [8.214, 6.169, 5.592], [1.482, 3.083, 5.988], [3.568, 8.237, 10.965], [4.74, 9.088, 15.373], [6.249, 7.796, 6.281], [5.566, 3.624, 7.237], [2.066, 5.227, 9.46], [6.657, 6.081, 13.081], [2.251, 1.836, 9.72], [2.477, 4.132, 6.756], [10.492, 2.224, 7.931], [9.74, 1.562, 13.785], [6.007, 9.244, 10.798], [4.081, 10.479, 9.537], [3.325, 5.932, 13.129], [5.664, 2.043, 7.549], [4.088, 3.887, 6.608], [4.992, 8.235, 8.608], [3.687, 1.31, 10.349], [6.736, 4.058, 6.188], [0.53, 5.44, 10.038], [9.41, 3.754, 6.005], [2.937, 0.797, 22.42], [8.079, 0.714, 20.1], [1.525, 6.054, 22.904], [4.549, 4.352, 14.865], [1.919, 1.017, 18.273], [8.146, 2.555, 24.384], [8.148, 9.551, 24.385], [1.83, 4.317, 18.644], [0.41, 0.804, 22.619], [5.661, 4.305, 22.62], [0.088, 9.555, 24.431], [8.004, 4.653, 16.645], [9.441, 0.803, 24.011], [8.553, 2.779, 16.239], [9.918, 5.251, 17.166], [1.526, 9.554, 22.905], [4.523, 4.154, 19.013], [8.146, 6.055, 24.386], [1.932, 2.601, 20.8], [7.958, 4.33, 20.286], [7.188, 2.546, 20.749], [-0.386, 9.557, 14.414], [6.143, 3.387, 16.757], [0.617, 9.421, 11.841], [5.358, 6.056, 18.907], [0.291, 5.638, 18.993], [8.189, 7.798, 22.427], [2.896, 9.551, 24.378], [8.189, 0.799, 22.428], [0.087, 2.555, 24.432], [2.9, 7.544, 17.061], [6.806, 6.098, 20.721], [2.709, 7.628, 20.261], [5.662, 0.806, 22.619], [2.936, 4.301, 22.421], [0.408, 4.304, 22.616], [4.189, 7.804, 24.006], [9.713, 3.954, 19.565], [6.777, 9.555, 22.912], [1.524, 2.555, 22.904], [8.464, 9.438, 18.847], [5.335, 2.554, 24.433], [0.176, 0.819, 16.225], [6.799, 7.537, 18.426], [7.783, 1.612, 18.352], [4.189, 0.803, 24.005], [9.441, 4.303, 24.01], [1.45, 0.801, 20.157], [1.344, 8.796, 16.222], [0.411, 7.803, 22.618], [5.662, 7.805, 22.621], [2.992, 4.321, 20.273], [4.189, 4.303, 24.005], [5.336, 6.053, 24.433], [6.992, 9.626, 20.843], [7.581, 8.883, 17.096], [4.016, 7.888, 18.775], [6.776, 2.555, 22.911], [2.894, 2.552, 24.375], [2.896, 6.055, 24.376], [0.089, 6.053, 24.431], [9.441, 7.803, 24.01], [1.572, 5.929, 20.751], [7.871, 7.881, 20.155], [2.938, 7.799, 22.42], [3.695, 1.728, 16.056], [-0.457, 1.011, 19.912], [8.186, 4.302, 22.428], [6.776, 6.054, 22.913], [5.336, 9.556, 24.432], [2.145, 0.362, 16.384], [1.781, 9.42, 20.726], [3.729, 9.476, 16.611], [2.1, 5.859, 16.082], [6.062, 8.238, 15.695], [4.987, 10.232, 14.314], [2.952, 3.248, 13.008], [0.515, 5.064, 15.147], [0.907, 1.129, 12.428], [0.983, 4.768, 12.52], [6.141, 10.427, 17.164], [6.821, 1.64, 16.468], [1.172, 3.407, 15.868], [3.439, 3.907, 16.957], [1.547, 7.274, 18.541], [9.174, 4.847, 14.757], [2.306, 8.061, 12.652], [0.37, 7.079, 14.465], [4.046, 1.606, 13.942], [7.214, 4.913, 18.493], [4.085, 6.112, 20.509], [6.807, 5.83, 15.656], [4.468, 6.142, 16.96], [5.131, 6.113, 14.651], [8.206, 10.634, 15.729], [-0.214, 2.417, 17.844]]}, "run_times": ["melt and quench of 2 cells with the learned potential PET-MAD, 64 runs (168 atoms): 3,967 to 7,503 s each on 4 vCPUs (AMD EPYC).", "r²SCAN relaxation, 128 runs (168 atoms): 435 to 2,648 s each on 16 vCPUs (AMD EPYC, Intel Xeon).", "HSE06 single point, 4 runs (168 atoms): 721 to 2,052 s each on 16 vCPUs (AMD EPYC, Intel Xeon)."]}